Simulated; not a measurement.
{"formula": "Tl2Fe3S4", "space_group": "Ibam", "property": "relaxed structure and formation energy", "method": {"name": "r²SCAN", "program": "our DFT code", "known_error": "On compounds other than oxides and halides in our tests, it missed measured formation enthalpies by 0.06 eV per atom and volumes by 1.6% on average. Its competing phases and elements may have used any of our builds. Put on one zero, their energies agreed within 0.13 meV per atom in nine of ten, but about one magnetic run in fifty ended in another state."}, "notes": ["The values with spin–orbit coupling rest on a further run, with no atom moved and the spins started along c. All the others leave it out. In our tests on six compounds, our DFT code and VASP differed by 0.01 eV per atom on average in the coupling's effect on the formation energy.", "The hull is built from a list of measured and predicted phases of these elements, in the same method. Most of those were relaxed by a learned potential and then loosely by DFT, which in a few left the potential's cell as it was.", "In our tests the cohesive energies of 22 transition metals missed by 0.4 eV per atom on average, and a compound carries its elements' errors in proportion.", "Without spin–orbit coupling, which lowers free atoms of Tl, Pb, Bi and Po, the cohesive energy is too high.", "A label such as Fe1 counts that element's sites, in the structure's order.", "Its gap is called direct or indirect in the zone of the magnetic cell, which is twice as large as the crystal's primitive cell and folds its bands.", "r²SCAN's large moments can open a gap in a chalcogenide or pnictide of Fe, Co or Ni that is really a metal, as FeSe is, though a real gap may also be over twice as wide.", "r²SCAN can choose the wrong magnetic order, or give one to a crystal that really has none."], "caution": "Some of these results are doubtful; see the notes after them.", "values": {"formation_energy_eV_per_atom": -0.547, "energy_above_hull_meV_per_atom": 0, "cohesive_energy_eV_per_atom": 3.88, "band_gap_eV": 0.4, "gap_is_direct": false, "least_direct_gap_eV": 0.43, "density_g_per_cm3": 6.02, "volume_Å3_per_atom": 21.6, "magnetic_order": "antiferromagnetic", "kind_of_order_is_decided_in_this_method": true, "net_moment_μB_per_formula_unit": 0.0, "formation_energy_with_spin_orbit_eV_per_atom": -0.512, "band_gap_with_spin_orbit_eV": 0.4, "dimensions_of_bonding": 3, "is_polar": false, "nearest_neighbours_Å": {"Fe–S": 2.31, "Tl–S": 3.31}, "neighbours": {"Tl": "8 S at 3.31 to 3.39 Å and 4 Tl (1 at 3.66, 2 at 3.79 and 1 at 3.86 Å) [TlS₈ cube]", "Fe1": "4 S at 2.33 Å and 2 Fe at 2.72 Å [FeS₄ tetrahedron]", "Fe2": "4 S (2 at 2.31 and 2 at 2.34 Å) and 3 Fe (2 at 2.70 and 1 at 2.72 Å) [FeS₄ tetrahedron, angles 107 to 118°]", "S": "3 Fe (1 at 2.31, 1 at 2.33 and 1 at 2.34 Å) and 4 Tl at 3.31 to 3.39 Å"}, "shortest_distances_of_other_pairs_Å": {"Tl–Fe": 3.85}, "lowest_mixture_of_other_formulas": [{"formula": "TlFe2S3", "space_group": "P2_1/m", "share_of_atoms": 0.533, "formation_energy_eV_per_atom": -0.591, "structure_is_from": "the Materials Project"}, {"formula": "Tl3Fe2S4", "space_group": "Pnma", "share_of_atoms": 0.4, "formation_energy_eV_per_atom": -0.556, "structure_is_from": "the Materials Project"}, {"formula": "Fe", "share_of_atoms": 0.067}], "energy_above_that_mixture_meV_per_atom": -9}, "measured": ["Measured at an unlisted temperature: a = 5.397 Å, b = 10.587 Å and c = 13.313 Å (Revue de Chimie Minerale 17, 561, 1980; COD 1536855). The relaxed volume is 2.2% larger. In the measured cell, the relaxed fractional coordinates put every atom within 0.08 Å of its measured place. One Fe atom's 2 nearest Fe in the measured crystal lie at a mean of 2.82 Å, and in the relaxed one the same atoms lie at a mean of 2.72 Å. Either the calculation or the measurement may be at fault, since published coordinates are often much less sure than the cell.", "Measured: density 6.15 g/cm³ (Cs2Mn3S4 type, X-ray density, X-ray diffraction).", "Measured: volume 21.13 Å³/atom (diffraction)."], "structure": {"cell": {"a": 5.397, "b": 10.543, "c": 13.666}, "sites": [["Tl", "8j", 0.237, 0.3759, 0], ["Fe", "4a", 0, 0, 0.25], ["Fe", "8g", 0, 0.2584, 0.25], ["S", "16k", 0.2389, 0.1285, 0.1487]], "relaxed_in": "r²SCAN", "before_relaxation": {"source": "a measured one from the Crystallography Open Database", "space_group": "Ibam", "cell": {"a": 5.397, "b": 10.587, "c": 13.313}, "sites": [["Tl", "8j", 0.243, 0.377, 0], ["Fe", "4a", 0, 0, 0.25], ["Fe", "8g", 0, 0.266, 0.25], ["S", "16k", 0.236, 0.128, 0.153]]}}, "notes_on_the_results": {"notes": ["DFT reaches this structure both by itself and after a learned potential has taken the relaxation's first steps. No distortion of lower symmetry was looked for, except any that an order of spins or orbitals brings, so the crystal may be unstable against one.", "Through its 8 S, Tl shares faces with 4 Tl, edges with 4 Tl and 6 Fe, and corners with 12 Fe. Through its 4 S, Fe1 shares edges with 4 Tl and 2 Fe, and corners with 8 Tl and 4 Fe (Fe–S–Fe 106°). Through its 4 S, Fe2 shares edges with 4 Tl and 3 Fe, and corners with 8 Tl and 2 Fe (Fe–S–Fe 106°).", "The formation energy is relative to hcp Tl, ferromagnetic bcc Fe and orthorhombic S₈.", "Another structure of this formula, one built by analogy in space group P2/c, lies 3 meV per atom above the crystal, which counts as a tie, and has nearly the same volume.", "The relaxed crystal is itself among the listed phases, one from the Materials Project, and the Materials Project or the COD lists a sample in its space group.", "In its magnetic order, a distortion strains the crystal by up to 0.4% and shifts atoms by up to 0.09 Å, which is averaged out in the structure that is given. Before that averaging, Fe2 has 4 S at 2.29 to 2.37 Å.", "Spin–orbit coupling changes the gap by at most a third, and on average narrows the direct gaps by under a third of the least one, so the bands are taken not to be inverted by it. Its band edges weren't searched for again with spin–orbit coupling, so its gap with that may be too wide."]}, "run_times": {"relaxation_and_ground_state": ["Our DFT code, r²SCAN single point, 3 runs (18 atoms): from 11 s (80 k-points, light settings) to 21 s (45 k-points, spin-polarised) on 4 vCPUs, summing to 52 s.", "Our DFT code, r²SCAN single point, 29 runs (spin-polarised, light settings): from 10 s (18 atoms, 80 k-points) to 53 s (36 atoms, 48 k-points) on 16 vCPUs (AMD EPYC), summing to 11 min.", "Our DFT code, r²SCAN relaxation, 17 runs: from 9 s (18 atoms, 135 k-points, 2 steps) to 4.0 min (36 atoms, 60 k-points, spin-polarised, 8 steps) on 16 vCPUs (AMD EPYC), summing to 18 min.", "Our DFT code, r²SCAN single point with band energies, 3 runs (36 atoms, spin-polarised): from 33 s (3×3×3 k-mesh, bands at 13 k-points) to 3.8 min (96 k-points, bands at 131 k-points) on 16 vCPUs (AMD EPYC), summing to 5.7 min.", "Our DFT code, r²SCAN+SOC single point with band energies (36 atoms, 3×3×3 k-mesh, bands at 13 k-points): 30 min on 16 vCPUs (AMD EPYC).", "Together these used 17 vCPU-hours."]}}